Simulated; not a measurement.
{"material": "amorphous SiO₂/largely crystalline HfO₂ with an oxide layer of 75% B and 25% Ag", "family": "dipole layers between amorphous silica and largely crystalline hafnia", "design": {"dopant": "Ag", "codopant": "B", "share": 75}, "added_cations_1e14_per_cm2": {"Ag": 1.81, "B": 5.44}, "method": "Learned potentials made this structure. NEP89 quenched the two films, and PET-MAD relaxed them, and then, with every mass set to 25 u, melted the middle of the stack at 5000 K, held it at 3200 K for 4.5 ps, cooled it to 1400 K in 9 ps and then to 100 K, and relaxed it. r²SCAN at 500 eV (PAW, Γ point, dipole correction) then relaxed it for up to 12 steps, towards 0.12 eV/Å. Atoms tagged 0 stayed where the potentials put them, and those tagged 2 moved as one body. The undoped stacks' and crystalline oxides' values were calculated beforehand in the DFT code, with the same PAW files. A threshold shift is the vacuum step of a blank, which is the same stack with a layer of HfO₂, less this stack's.", "check_against_measurements": "This method missed its check: for six elements, differences between mean shifts were 0.32 V off, where 0.25 was allowed and predicting no change gives 0.44. That supports a large change's direction, and not its size. The other quantities are unchecked. No measured shift was compared for Ag. No measured shift was compared for B.", "limits": "There is no silicon channel, gate metal or fixed charge, and the layer was put at the interface by hand. The potentials have no explicit long-range electrostatics. PET-MAD's energies favour large dipoles more than r²SCAN's do, so it probably exaggerates differences between layers. The slab's free faces can set its gap. The melt's height is fixed by an assumed volume for each oxide, which the added thickness mostly repeats.", "note": "This is one small glass. Its step scatters from glass to glass by 0.6 to 1.2 V, depending on the layer, so only the mean of many is a prediction. A state's shares are as the DFT code divides it among the atoms, and another division would give other shares.", "zero_of_the_shifts": "The blank only adds HfO₂ to HfO₂, which should shift nothing, yet its vacuum step lies 0.26 ± 0.05 V from that of the stack with no layer, for an unknown cause. So the zero of these shifts is unsure by about that much, and those from the blank were mostly more negative than the measured ones.", "threshold_shift_of_all_cells_V": {"mean": -0.613, "standard_error": 0.095, "cells": 127, "mean_from_the_stack_with_no_layer": -0.352}, "r2SCAN": {"vacuum_step_hafnia_less_silica_eV": -0.297, "slab_gap_eV": 3.692, "highest_filled_state_shares": {"Si": 0.0, "O": 0.47, "Hf": 0.04, "Ag": 0.49, "B": 0.0}, "lowest_empty_state_shares": {"Si": 0.07, "O": 0.51, "Hf": 0.03, "Ag": 0.35, "B": 0.04}, "threshold_shift_V": -1.569, "largest_force_left_eV_per_angstrom": 0.039, "dopants": {"Ag": {"effective_coordination_number": 4.46, "oxygen_bond_angstrom": 2.476, "share_of_its_oxygens_on_Si": 0.3, "share_of_its_oxygens_on_Hf": 0.6}, "B": {"effective_coordination_number": 2.94, "oxygen_bond_angstrom": 1.372, "share_of_its_oxygens_on_Si": 0.41, "share_of_its_oxygens_on_Hf": 0.59}}, "Si_O_Si_bridges": 44, "oxygens_on_one_Si": 8, "O_O_bonds": 0}, "structure_from_the_learned_potentials": {"cell_angstrom": [10.5, 10.5, 29.0], "elements": "Si O O O O Si O Si O O O O O O O O Si O O O O Si Si O Si Si Si Si O O O O O O O O O Si O O O Si Si O O O Si O Si Si Si Si O O Si O O O O O O O Si Si O O Si Si O Si O O O O O O O Hf O O O O O O Hf Hf Hf Hf Hf Hf Hf O O Hf Hf Hf Hf Hf Hf Hf Hf Hf Hf O O O O O Hf O O O Hf O O Hf O O O O O O O O O O O O O Hf O O Hf O O O O O Hf O O O O O O Ag O B O O O Ag O O B O B O B B O B", "tags": "000001100110010111111111100010001000000110111110011101001001010011111110221112121112121112222121111112212212211121221112221222122211222211122112111111111111111111", "positions_angstrom": [[9.438, 1.567, 7.508], [3.667, 6.087, 7.668], [10.252, 8.343, 5.888], [7.912, 2.169, 7.661], [0.241, 3.894, 8.79], [0.922, 8.367, 12.011], [6.469, 1.497, 14.317], [0.986, 3.529, 7.416], [6.335, 0.138, 7.423], [6.933, 4.999, 10.83], [4.221, 0.223, 10.822], [3.45, 8.221, 9.191], [4.907, 9.695, 5.531], [1.727, 2.42, 10.445], [9.073, 8.654, 8.387], [0.201, 4.868, 13.184], [1.358, 5.387, 12.2], [6.388, 1.204, 11.722], [0.99, 5.512, 10.642], [2.744, 1.444, 12.596], [2.243, 9.31, 11.894], [6.55, 6.581, 10.794], [7.319, 1.614, 12.948], [1.629, 6.974, 12.578], [10.206, 4.976, 9.823], [6.342, 1.71, 7.778], [2.511, 9.424, 8.601], [1.383, 8.343, 6.091], [10.446, 9.147, 13.058], [2.467, 2.821, 7.539], [5.47, 8.047, 7.471], [5.261, 2.635, 6.962], [7.785, 3.132, 12.719], [9.355, 0.16, 6.728], [1.267, 4.969, 6.742], [10.402, 2.577, 6.652], [9.43, 6.233, 9.128], [3.481, 10.419, 5.943], [10.253, 1.352, 8.902], [1.736, 10.386, 9.616], [5.386, 6.639, 9.696], [2.72, 5.62, 6.421], [2.798, 2.774, 11.622], [9.316, 4.229, 10.948], [5.877, 1.809, 9.3], [4.313, 9.967, 13.38], [0.027, 2.005, 15.42], [7.583, 8.795, 6.143], [6.082, 9.27, 6.608], [5.209, 1.527, 10.701], [3.334, 10.465, 12.169], [9.21, 7.727, 9.697], [2.229, 6.995, 5.658], [0.068, 0.733, 11.471], [9.071, 9.065, 6.799], [2.196, 9.582, 5.373], [0.266, 0.985, 14.182], [1.453, 8.596, 7.697], [3.56, 4.339, 5.755], [7.776, 7.624, 10.477], [3.37, 10.364, 7.583], [10.47, 8.145, 10.685], [4.518, 7.212, 8.48], [3.714, 2.834, 6.442], [8.511, 0.538, 12.991], [8.007, 5.687, 13.027], [10.078, 0.232, 12.924], [8.046, 4.49, 11.91], [2.527, 4.237, 12.305], [0.804, 1.119, 10.091], [4.321, 2.838, 11.076], [3.457, 1.497, 5.512], [0.291, 9.781, 21.601], [3.795, 2.007, 21.809], [10.105, 3.462, 14.936], [2.132, 8.076, 16.643], [7.527, 2.067, 18.475], [7.294, 0.535, 23.19], [5.45, 3.268, 19.973], [7.29, 9.781, 21.602], [5.164, 5.334, 18.423], [5.59, 8.257, 20.021], [10.381, 9.069, 17.442], [5.542, 6.942, 23.62], [7.35, 7.641, 19.313], [3.793, 0.533, 23.188], [9.644, 1.998, 18.475], [7.109, 0.54, 19.713], [1.663, 10.232, 16.794], [2.042, 8.372, 22.085], [9.043, 3.125, 22.105], [9.041, 4.499, 23.574], [2.044, 1.685, 23.625], [8.356, 9.0, 16.565], [5.543, 8.372, 22.085], [0.128, 9.638, 19.531], [3.646, 4.34, 19.411], [6.943, 4.115, 18.856], [5.87, 6.06, 16.602], [0.551, 4.79, 19.509], [3.918, 9.312, 19.342], [7.292, 5.791, 23.2], [3.792, 5.792, 23.199], [5.189, 0.384, 19.487], [9.042, 6.941, 23.62], [5.541, 9.746, 23.552], [7.257, 9.978, 15.297], [2.04, 4.499, 23.574], [5.543, 3.124, 22.106], [2.293, 5.759, 19.318], [9.336, 7.623, 15.589], [3.038, 3.299, 17.615], [0.292, 5.791, 23.198], [6.345, 6.388, 14.624], [3.79, 4.532, 21.62], [0.293, 0.535, 23.188], [7.582, 9.65, 18.374], [9.224, 0.637, 19.904], [1.544, 2.011, 16.178], [0.291, 4.533, 21.619], [5.542, 4.5, 23.574], [7.293, 4.534, 21.619], [0.792, 0.728, 18.461], [0.293, 2.01, 21.81], [9.045, 9.744, 23.553], [2.041, 6.941, 23.618], [1.979, 3.304, 20.066], [3.792, 7.255, 21.803], [0.291, 7.255, 21.802], [9.043, 8.37, 22.085], [7.151, 7.479, 17.241], [9.266, 3.518, 19.768], [2.044, 3.124, 22.105], [9.043, 1.684, 23.627], [7.292, 7.254, 21.802], [7.294, 2.009, 21.811], [10.303, 6.148, 18.236], [7.771, 5.799, 19.355], [0.364, 6.965, 16.607], [5.545, 1.684, 23.627], [2.043, 9.746, 23.554], [1.979, 8.83, 19.901], [9.121, 8.319, 20.006], [3.788, 9.78, 21.6], [3.199, 10.429, 17.838], [4.765, 1.721, 17.546], [4.993, 0.143, 15.548], [0.22, 4.629, 14.54], [2.685, 10.206, 15.063], [6.065, 6.923, 12.336], [4.231, 7.966, 17.807], [4.002, 7.352, 13.729], [6.91, 4.417, 16.882], [3.922, 6.607, 15.931], [3.438, 7.546, 16.805], [0.829, 5.447, 15.406], [6.831, 6.342, 13.389], [0.632, 3.439, 17.826], [1.796, 2.951, 17.251], [3.96, 10.294, 14.704], [9.515, 1.344, 16.478], [6.278, 0.36, 15.048]]}, "structure_after_r2SCAN": {"cell_angstrom": [10.5, 10.5, 29.0], "elements": "Si O O O O Si O Si O O O O O O O O Si O O O O Si Si O Si Si Si Si O O O O O O O O O Si O O O Si Si O O O Si O Si Si Si Si O O Si O O O O O O O Si Si O O Si Si O Si O O O O O O O Hf O O O O O O Hf Hf Hf Hf Hf Hf Hf O O Hf Hf Hf Hf Hf Hf Hf Hf Hf Hf O O O O O Hf O O O Hf O O Hf O O O O O O O O O O O O O Hf O O Hf O O O O O Hf O O O O O O Ag O B O O O Ag O O B O B O B B O B", "tags": "000001100110010111111111100010001000000110111110011101001001010011111110221112121112121112222121111112212212211121221112221222122211222211122112111111111111111111", "positions_angstrom": [[9.438, 1.567, 7.508], [3.667, 6.087, 7.668], [10.252, 8.343, 5.888], [7.912, 2.169, 7.661], [0.241, 3.894, 8.79], [0.888, 8.32, 12.038], [6.476, 1.471, 14.329], [0.986, 3.529, 7.416], [6.335, 0.138, 7.423], [6.902, 4.955, 10.826], [4.192, 0.165, 10.824], [3.45, 8.221, 9.191], [4.907, 9.695, 5.531], [1.686, 2.401, 10.467], [9.073, 8.654, 8.387], [0.159, 4.757, 13.193], [1.319, 5.33, 12.238], [6.336, 1.144, 11.734], [0.974, 5.478, 10.673], [2.707, 1.383, 12.59], [2.216, 9.244, 11.873], [6.529, 6.541, 10.805], [7.295, 1.543, 12.943], [1.55, 6.922, 12.624], [10.197, 4.97, 9.829], [6.342, 1.71, 7.778], [2.511, 9.424, 8.601], [1.383, 8.343, 6.091], [10.438, 9.12, 13.088], [2.467, 2.821, 7.539], [5.47, 8.047, 7.471], [5.261, 2.635, 6.962], [7.796, 3.04, 12.662], [9.355, 0.16, 6.728], [1.267, 4.969, 6.742], [10.402, 2.577, 6.652], [9.43, 6.233, 9.128], [3.481, 10.419, 5.943], [10.253, 1.352, 8.902], [1.724, 10.376, 9.611], [5.376, 6.623, 9.693], [2.72, 5.62, 6.421], [2.767, 2.731, 11.643], [9.287, 4.226, 10.933], [5.855, 1.771, 9.3], [4.245, 9.91, 13.41], [-0.049, 1.946, 15.455], [7.583, 8.795, 6.143], [6.082, 9.27, 6.608], [5.174, 1.474, 10.7], [3.301, 10.402, 12.172], [9.188, 7.718, 9.703], [2.229, 6.995, 5.658], [0.025, 0.68, 11.462], [9.071, 9.065, 6.799], [2.196, 9.582, 5.373], [0.19, 0.987, 14.168], [1.453, 8.596, 7.697], [3.56, 4.339, 5.755], [7.753, 7.589, 10.476], [3.37, 10.364, 7.583], [10.429, 8.127, 10.707], [4.518, 7.212, 8.48], [3.714, 2.834, 6.442], [8.457, 0.433, 12.966], [7.934, 5.589, 13.058], [10.037, 0.193, 12.925], [8.014, 4.432, 11.905], [2.502, 4.191, 12.329], [0.782, 1.095, 10.104], [4.283, 2.783, 11.074], [3.457, 1.497, 5.512], [0.202, 9.634, 21.648], [3.707, 1.86, 21.857], [10.042, 3.416, 15.001], [2.048, 7.983, 16.682], [7.454, 1.946, 18.526], [7.205, 0.388, 23.237], [5.359, 3.132, 20.015], [7.201, 9.634, 21.65], [5.072, 5.207, 18.456], [5.496, 8.104, 20.066], [10.277, 8.964, 17.47], [5.453, 6.795, 23.668], [7.267, 7.501, 19.37], [3.705, 0.386, 23.236], [9.563, 1.874, 18.528], [7.031, 0.422, 19.781], [1.589, 10.132, 16.844], [1.954, 8.225, 22.133], [8.954, 2.978, 22.153], [8.952, 4.352, 23.622], [1.955, 1.538, 23.672], [8.236, 8.907, 16.617], [5.454, 8.225, 22.133], [0.035, 9.505, 19.579], [3.554, 4.221, 19.471], [6.843, 3.985, 18.887], [5.782, 5.944, 16.647], [0.464, 4.679, 19.561], [3.837, 9.178, 19.395], [7.203, 5.644, 23.247], [3.703, 5.645, 23.247], [5.113, 0.246, 19.554], [8.953, 6.794, 23.668], [5.452, 9.599, 23.6], [7.127, 9.932, 15.384], [1.952, 4.352, 23.622], [5.455, 2.977, 22.154], [2.207, 5.641, 19.417], [9.203, 7.531, 15.626], [2.945, 3.225, 17.65], [0.203, 5.644, 23.246], [6.234, 6.281, 14.633], [3.702, 4.385, 21.668], [0.204, 0.388, 23.236], [7.505, 9.522, 18.442], [9.14, 0.507, 19.953], [1.462, 1.93, 16.22], [0.203, 4.386, 21.666], [5.453, 4.353, 23.621], [7.204, 4.386, 21.667], [0.708, 0.6, 18.507], [0.204, 1.863, 21.857], [8.956, 9.597, 23.601], [1.952, 6.794, 23.666], [1.886, 3.175, 20.102], [3.704, 7.108, 21.851], [0.203, 7.108, 21.849], [8.954, 8.224, 22.133], [7.051, 7.359, 17.295], [9.199, 3.38, 19.825], [1.956, 2.977, 22.153], [8.955, 1.537, 23.675], [7.203, 7.108, 21.85], [7.206, 1.862, 21.858], [10.24, 6.032, 18.25], [7.688, 5.658, 19.387], [0.255, 6.898, 16.635], [5.457, 1.537, 23.675], [1.955, 9.599, 23.601], [1.892, 8.715, 19.935], [9.042, 8.173, 20.054], [3.699, 9.633, 21.648], [3.123, 10.301, 17.883], [4.648, 1.636, 17.673], [4.895, 0.214, 15.539], [0.162, 4.565, 14.565], [2.605, 10.159, 15.096], [6.031, 6.864, 12.344], [4.154, 7.851, 17.837], [3.991, 7.326, 13.847], [6.837, 4.316, 16.914], [3.814, 6.482, 15.973], [3.344, 7.433, 16.844], [0.757, 5.419, 15.401], [6.752, 6.246, 13.409], [0.539, 3.336, 17.875], [1.704, 2.864, 17.294], [3.873, 10.282, 14.726], [9.446, 1.256, 16.5], [6.205, 0.356, 15.078]]}, "run_times": ["melt and quench of 2 cells with the learned potential PET-MAD, 64 runs (162 atoms): 2,825 to 5,617 s each on 4 vCPUs (AMD EPYC, Intel Xeon).", "r²SCAN relaxation, 127 runs (162 atoms): 125 to 1,172 s each on 16 vCPUs (AMD EPYC, Intel Xeon).", "HSE06 single point, 4 runs (162 atoms): 470 to 717 s each on 16 vCPUs (AMD EPYC, Intel Xeon)."]}